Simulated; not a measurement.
{"formula": "Na4HgP2", "space_group": "R-3m", "property": "point defect", "of": {"defect": "interstitial P"}, "method": {"name": "r²SCAN+rVV10 supercell at one k-point, searched from several starting structures in PBEsol, corrected for its size, and set against HSE06's band edges", "program": "VASP 6.6.1, with our DFT code for the band edges and the permittivity, and pydefect 0.10.1 for the correction"}, "notes": ["Charges from +3 to −3 were calculated, in a supercell of 56 atoms whose images lie 9.9 Å apart. There, at one mean-value k-point, away from Γ, VASP relaxed 23 defect structures with PBEsol, and then, with r²SCAN+rVV10, the best at each charge that the defect held. A relaxation stops, often at its first step in the second functional, once it is predicted to gain under 4 meV more in the first or 8 meV in the second, and that gain is counted. One that runs out of steps may have up to 50 meV left. The size correction (after Kumagai and Oba) uses a static permittivity of 6.9 to 11.9 by axis.", "The remaining notes are on the crystal's structure and ground state.", "Without spin–orbit coupling, a narrow gap in r²SCAN+rVV10 of a compound of Sb, Te, Hg or Tl can be too wide as well as too narrow."], "caution": "Some of these results are doubtful; see the notes after them.", "structure": {"cell": {"a": 4.949, "c": 25.442}, "sites": [["Na", "6c", 0, 0, 0.2066], ["Na", "6c", 0, 0, 0.4019], ["Hg", "3a", 0, 0, 0], ["P", "6c", 0, 0, 0.0937]], "relaxed_in": "r²SCAN+rVV10", "starting_structure": "a measured one from the Crystallography Open Database"}, "values": {"host_band_gap_eV": 1.58, "stable_charges": [1, 0, -1], "transition_levels": [{"charges": "+1/0", "above_valence_band_eV": 0.82, "below_conduction_band_eV": 0.76}, {"charges": "0/-1", "above_valence_band_eV": 1.25, "below_conduction_band_eV": 0.33}], "formation_energy_with_fermi_level_at_valence_band_top_eV": {"+3": 1.47, "+2": 0.96, "+1": 0.91, "0": 1.73, "-1": 2.98, "-2": 5.33}, "formation_energy_with_fermi_level_in_mid_gap_eV": 1.7, "growth_for_these_energies": {"favours_the_defect": "most", "chemical_potentials_from_elements_at_0_K_eV": {"P": -0.55}, "in_equilibrium_with": ["solid NaHg₂ from the Materials Project", "solid Na₅P₄ (structure by analogy)"]}, "opposite_growth": {"chemical_potentials_from_elements_at_0_K_eV": {"P": -0.71}, "in_equilibrium_with": ["solid NaHg₂ from the Materials Project", "solid Na₃P from the Materials Project"], "adds_to_formation_energy_eV": 0.16}, "unpaired_electrons": {"+1": 0, "0": 1, "-1": 0}, "capture_of_a_carrier": {"charge_before": 0, "captures": "hole", "zero_phonon_line_eV": 0.83, "relaxation_energy_eV": 1.02, "mean_phonon_energy_meV": null, "huang_rhys_factor": null, "classical_barrier_to_nonradiative_capture_eV": null, "emission_peak_if_radiative_eV": null, "emission_width_at_300_K_eV": null}}, "ground_state": {"method": "r²SCAN+rVV10", "program": "our DFT code", "energy_above_hull_meV_per_atom": 0, "magnetic_order": "none"}, "notes_on_the_results": {"notes": ["Aligned by the mean electrostatic potential, HSE06's valence-band top lies 0.25 eV below r²SCAN+rVV10's, and its conduction-band bottom 0.16 eV above r²SCAN+rVV10's, whose gap is 1.17 eV with the supercell's settings. These values leave out spin–orbit coupling, which narrows the ground state's gap by 0.06 eV. Unless it is said below, a deep level stays put while those edges move, so its depth changes by that edge's shift.", "At a charge of −1, it has 1 P at 2.29 Å, 1 Hg at 2.68 Å and 4 Na at 2.70 to 2.77 Å. At a charge of 0, with one unpaired electron and 81% of the atoms' spin on two P, it has 1 P at 2.13 Å, and one Na atom has moved 0.8 Å away from it. At a charge of +1, it has 2 P at 2.25 Å and 1 Na at 2.72 Å, and 2 Na atoms have moved 0.7 Å away from it.", "At a charge of +3 it or the atoms near it can rearrange, but the best such structure that was found misses being stable by 0.57 eV where it comes nearest: it has 2 P at 2.18 Å, and 2 Na atoms have moved 0.7 to 0.8 Å away from it.", "From its element at 0 K, whatever else that would form, it costs 0.55 eV less.", "At a charge of 0 the defect can capture a hole from the valence-band top, which frees 0.83 eV. The atoms then rearrange, by 29.8 amu^½ Å in mass-weighted distance, and give 1.02 eV to phonons, which is more than that, so it gives off no light. Of that relaxation, 0.09 eV is the correction for the cell's size, mostly for the ions' polarisation beyond it. The motion and its forces are only those within the cell. An atom moves by 1.5 Å or more, so that distance is too long if a like site lies nearer. By the forces that set off that motion, the phonons' mean energy is 8 meV, and so the Huang–Rhys factor is 128. The two states' parabolas cross 0.01 eV up, which is the classical barrier to capture without light. Any error in HSE06's gap passes into these energies. One pair of parabolas doesn't describe so long a move, so the phonons' energy, the Huang–Rhys factor and the barrier can't be trusted. In our tests in GaN, this method's emission peaks were 0.15 to 0.9 eV too low.", "With the Fermi level at the valence-band top, the formation energy is 7.61 eV at a charge of −3. By these runs that charge is never stable, and in a larger cell the defect may not keep it.", "The size correction reaches 1.8 eV, so the energy at a charge of +3 is less sure. Each charge's spin was chosen at a k-point that splits degenerate levels, and in PBEsol unless another came close there, so a higher one may be the true one. Only its likeliest places were calculated, so a lower one may have been missed. Only the nearest neighbours are listed, so longer bonds may be left out."], "on_the_method": {"known_error": "This sort of defect wasn't checked systematically, but donors' levels deeper than 0.1 eV were 0.4 eV from measured ones on average, and anion vacancies' 0.6 eV; formation energies were 0.5 eV off for Schottky and Frenkel pairs, nearly all in halides, and a like calculation of neutral oxygen vacancies was 0.8 eV off."}}, "run_times": {"this_property": ["Our DFT code, r²SCAN single point, 2 runs (7 atoms): 5 s (50 k-points) and 8 s (256 k-points) on 4 vCPUs (AMD EPYC).", "Our DFT code, r²SCAN single point with band energies, 4 runs (7 atoms, 50 k-points): from 6 s (bands at 19 k-points) to 8 s (bands at 56 k-points) on 4 vCPUs (AMD EPYC), summing to 28 s.", "Our DFT code, HSE06 single point with band energies (7 atoms, 108 k-points, bands at 3 k-points): 36 s on 16 vCPUs (Intel Xeon).", "Our DFT code, r²SCAN single point with band energies (7 atoms, 108 k-points, bands at 4 k-points): 7 s on 4 vCPUs (Intel Xeon).", "Our DFT code, r²SCAN DFPT Γ-point phonons, permittivity and Born charges with their ground state (7 atoms, 108 k-points, further k-points of its own for the field's response): 50 s on 16 vCPUs (Intel Xeon).", "pydefect, finite-size charge corrections, 29 runs: 1 to 3 s each on 4 vCPUs (AMD EPYC), summing to 66 s.", "Its runs, timed or not, include those on the perfect crystal, and any on an element, but not those behind its hull of competing phases."]}}